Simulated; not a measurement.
{"material": "amorphous Si₅₂Y₃₇Al₁₁ oxide", "nominal_atomic_percent": {"Al": 3.99, "O": 63.77, "Si": 18.84, "Y": 13.41}, "how_its_cells_were_made": "The learned potential PET-MAD-S 1.6 cooled 6 melts of about 101 atoms (starting temperature 3800 to 4400 K) at 84 to 97 K/ps, with its pressure corrected to DFT's, to 45% of their starting temperature, and then to 300 K in a few ps. VASP, in r²SCAN+rVV10 without spin, then relaxed each glass's atoms and volume at 0 K. Springs kept the hot anions from pairing. So fast a quench leaves more disorder than a real glass has, and the composition may really crystallise or unmix.", "cell": "Number 4 of 6. One cell's values scatter about the glass's.", "atoms_in_the_cell": {"Al": 4, "O": 65, "Si": 19, "Y": 14}, "structure": {"method": "A learned potential's quench, last relaxed in r²SCAN+rVV10 by our DFT code.", "cubic_cell_side_angstrom": 11.068, "positions_angstrom": {"Al": [[7.37, 7.59, 8.93], [1.47, 6.45, 0.35], [1.22, 10.54, 3.26], [0.72, 10.6, 10.74]], "O": [[8.1, 9.97, 3.33], [6.67, 3.53, 3.11], [1.28, 3.33, 10.14], [3.69, 9.94, 0.71], [3.55, 5.11, 5.15], [9.88, 3.87, 0.15], [3.97, 10.49, 9.33], [10.31, 9.56, 5.4], [4.01, 7.88, 10.04], [0.05, 6.52, 7.43], [6.6, 8.94, 8.15], [6.39, 0.58, 7.55], [10.93, 7.09, 11.07], [3.45, 2.02, 0.14], [6.69, 4.46, 0.3], [9.27, 3.54, 3.52], [0.41, 0.65, 6.69], [6.51, 6.68, 10.2], [10.24, 4.96, 5.5], [1.93, 6.47, 9.71], [6.56, 1.44, 1.6], [6.31, 9.74, 0.75], [3.08, 2.25, 8.57], [2.45, 7.38, 1.47], [1.7, 9.21, 10.23], [7.65, 3.0, 8.1], [1.72, 10.34, 4.99], [5.9, 6.71, 5.42], [9.32, 8.59, 1.41], [1.1, 9.43, 7.43], [7.11, 9.91, 5.77], [7.35, 6.3, 7.65], [4.08, 10.23, 6.41], [9.93, 4.25, 8.05], [8.48, 7.24, 5.25], [1.52, 0.77, 9.87], [2.57, 0.51, 2.85], [1.13, 4.03, 6.8], [7.61, 4.77, 5.41], [9.3, 1.33, 1.56], [0.84, 8.76, 3.09], [4.18, 5.31, 8.87], [5.41, 3.15, 7.1], [1.54, 6.28, 3.75], [9.3, 2.68, 6.08], [5.45, 9.87, 3.75], [8.45, 6.25, 0.89], [4.58, 2.12, 3.4], [5.99, 6.57, 1.89], [0.64, 2.42, 1.42], [1.19, 4.89, 1.07], [8.9, 7.84, 9.81], [1.68, 3.59, 3.86], [5.75, 2.3, 9.52], [9.74, 1.62, 8.65], [3.24, 7.34, 7.54], [3.6, 4.79, 2.67], [2.8, 1.85, 5.94], [6.73, 1.02, 4.26], [3.43, 8.11, 3.74], [10.22, 10.38, 10.0], [8.71, 10.43, 7.83], [7.83, 0.36, 10.14], [0.01, 0.87, 3.57], [0.39, 10.86, 1.39]], "Si": [[0.49, 10.2, 6.12], [3.35, 9.36, 10.32], [6.84, 6.05, 0.61], [9.11, 0.2, 9.18], [0.36, 3.71, 0.36], [6.14, 2.0, 3.07], [7.17, 10.22, 7.34], [2.05, 7.65, 3.03], [10.94, 5.02, 6.99], [9.02, 3.99, 5.02], [7.4, 6.35, 5.99], [9.22, 2.84, 7.75], [3.39, 6.73, 9.01], [2.51, 4.96, 3.89], [6.89, 10.45, 4.26], [10.81, 1.19, 2.01], [2.38, 2.14, 9.99], [9.4, 7.45, 0.28], [6.23, 2.1, 8.0]], "Y": [[4.23, 8.2, 5.89], [4.9, 8.64, 1.92], [5.45, 5.2, 3.78], [3.82, 0.39, 4.63], [0.66, 2.3, 5.34], [9.59, 8.4, 3.86], [2.86, 2.63, 2.15], [8.24, 10.48, 1.08], [5.35, 0.51, 10.84], [2.61, 0.23, 7.67], [8.31, 3.31, 1.51], [0.25, 7.99, 8.84], [6.19, 4.59, 9.17], [3.32, 3.79, 7.02]]}}, "density": {"method": "The volume that VASP's r²SCAN+rVV10 gave after the learned potential's quench.", "known_error": "It was 4% from the measured density (root mean square) in 45 oxide glasses and dense films.", "g_per_cm3": 3.58}, "thermal_conductivity": {"method": "Calculated by the harmonic theory of Allen and Feldman, in r²SCAN+rVV10 without spin, by our plane-wave PAW DFT code. That relaxed the cell's atoms again at its volume, to 0.003 eV/Å, and found its force constants by perturbation theory, at 500 eV and Γ. They were interpolated to 4×4×4 wavevectors, with the long-ranged forces of the Born charges. A mode's diffusivity sums its couplings to the others by the heat flux, and we gave that sum's delta function a Gaussian's standard deviation of 1.3 meV, which is four spacings of the lower half of the modes. The modes have Bose–Einstein statistics, and the structure is frozen at every temperature. Anharmonicity, the long free paths of sound waves, any electrons' heat and a film's interfaces are left out.", "known_error": "It usually reads low, and it failed its check on films. For about 55 bulk oxide glasses at room temperature, it gave a median 0.8 of the measured value, and 0.65 to 1.1 for eight in ten. About a quarter of those were measured as diffusivities, which we multiplied by our own heat capacities. For 19 oxide and nitride films the median was 0.8 too, but that range was 0.5 to 1.6, and it predicted the changes between one laboratory's films no better than assuming none. In–Zn and In–Ga–Zn oxides read 0.45 to 0.75, and no oxide of Hf or Zr could be checked. Other temperatures are nearly unchecked, and the cold values can be much lower still, as Si₃N₄'s was at 100 K.", "at_300_k_w_per_m_k": 0.734, "along_x_y_and_z_at_300_k_w_per_m_k": [0.685, 0.793, 0.723], "by_temperature_w_per_m_k": {"100 K": 0.407, "150 K": 0.538, "200 K": 0.626, "250 K": 0.688, "300 K": 0.734, "400 K": 0.795, "500 K": 0.833, "600 K": 0.858}}, "dielectric_response": {"method": "Perturbation theory in r²SCAN+rVV10 by our DFT code, on a shifted 2×2×2 mesh, with the ions' part from the harmonic modes at Γ. One soft mode can dominate that part in a cell.", "known_error": "These weren't themselves checked against measurements. In 356 oxide cells both constants were a median 2% above those of a method in VASP, whose static constant erred by about 25% against measured oxides. That one was 1.6 to 1.8 times too high for five of nine films with much La or Zr, and only 0.4 to 0.6 of the four highest measured constants, those of Nb₂O₅, SrTa₂O₆, LaLuO₃ and a bismuth borate.", "electronic_dielectric_constant": 2.89, "static_dielectric_constant": 9.53, "mean_born_charges_e": {"Al": 2.78, "O": -1.88, "Si": 3.18, "Y": 3.63}}, "run_times": ["r²SCAN+rVV10 relaxation, perturbation theory with a field and Allen–Feldman sums in our DFT code (102 atoms): 459 s on 16 vCPUs (AMD EPYC)."]}